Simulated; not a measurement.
{"formula": "SrAg2", "space_group": "Imma", "property": "electric field gradients and quadrupole couplings", "method": {"name": "r²SCAN", "program": "dft", "known_error": "In our tests on 74 crystals, 83 quadrupole couplings of various elements lay typically 10% from the measured ones, and within 25% four times in five, though small ones can be far off."}, "notes": ["The gradients are for atoms at rest. Vzz is the tensor's principal value of largest size. A coupling is the size of eQVzz/h, for the isotope's tabulated quadrupole moment Q (Stone, IAEA, INDC(NDS)-0833, 2021)."], "caution": "Some of these results are doubtful; see the notes after them.", "values": {"sites": {"Sr": {"Vzz_1e21_V_per_m2": -0.72, "asymmetry": 0.0, "Vzz_axis": "along a", "isotope": "87Sr", "quadrupole_coupling_size_MHz": 5.33, "highest_NQR_line_MHz": 0.889}, "Ag": {"Vzz_1e21_V_per_m2": 5.45, "asymmetry": 0.34}}}, "structure": {"cell": {"a": 4.809, "b": 7.703, "c": 8.27}, "sites": [["Sr", "4e", 0, 0.25, 0.0448], ["Ag", "8h", 0, 0.0548, 0.6629]], "relaxed_in": "r²SCAN", "starting_structure": "a measured one from the Crystallography Open Database"}, "ground_state": {"method": "r²SCAN", "program": "dft", "energy_above_hull_meV_per_atom": 0, "magnetic_order": "none"}, "notes_on_the_results": {"notes": ["At Sr, a coarser mesh of k-points changes the gradient by 11%.", "At Ag, a coarser mesh of k-points may change the gradient by up to a quarter, or by 0.04 × 10²¹ V/m² where it is small.", "The remaining notes are on the crystal's structure and ground state.", "Learned potentials relaxed some other structures of this formula and put them higher, and DFT didn't calculate them, so one may still be lower."]}, "run_times": {"this_property": ["r²SCAN single point with electric field gradients (6 atoms, 2,592 k-points): 10 s on 16 vCPUs (AMD EPYC).", "r²SCAN single point with electric field gradients (6 atoms, 1,215 k-points): 29 s on 4 vCPUs (Intel Xeon).", "Together these used 4.6 vCPU-minutes."]}}